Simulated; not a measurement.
{"formula": "Cu4Ag3", "space_group": "C2/m", "property": "orbital make-up of the electronic states", "method": {"name": "r²SCAN, with Löwdin's projections of the states", "program": "our DFT code", "known_error": "In our tests on 61 crystals, our DFT code and VASP agreed within 0.05 eV on a centre and 1 point on a share nine times in ten, but another choice of orbitals often changes a share by 10 to 60% of itself, and typically moves a centre by 0.1 eV, or by 0.3 for an early metal's d and 0.7 for a metal's p."}, "notes": ["Our DFT code projects the states on free atoms' orbitals, made orthogonal by Löwdin's method, and our own script averages over energy, so counts and shares are approximate.", "A shell's centre is the mean energy of the middle 80% of its filled states, over all its element's atoms, and its marks are the means around their 10% and 90% points. Its count includes its share of the bonds, so a formally empty shell has one too.", "Energies are from the Fermi level, and states are counted down to −12 eV. A shell may have gaps between its marks, so its centre is a mean and needn't be a level. Weight in a distant band can pull a mark far out, and the centre too.", "Densities of states are of both spins, and are converged to about 5%, except beside narrow peaks and in dips. Those at the Fermi level are averaged over about 0.1 eV, so beside a steep edge they take in its tail."], "caution": "Some of these results are doubtful; see the notes after them.", "values": {"filled_shells": {"Cu 3d": {"electrons_per_atom": 9.8, "centre_eV": -2.78, "lower_mark_eV": -4.3, "upper_mark_eV": -1.8}, "Ag 4d": {"electrons_per_atom": 9.9, "centre_eV": -4.98, "lower_mark_eV": -6.3, "upper_mark_eV": -3.2}}, "states_at_the_fermi_level_per_eV_per_atom": 0.27, "mean_states_per_eV_per_atom_in_ranges_from_the_fermi_level": {"−1.5 to 0 eV": 0.31, "−0.3 to 0 eV": 0.29, "0 to 0.3 eV": 0.27, "0 to 1.5 eV": 0.27}, "shares_at_the_fermi_level_percent": {"Cu 3d": 18, "Ag 4d": 7, "the rest": 75}, "states_at_the_fermi_level_per_eV_per_atom_of_its_element": {"Cu 3d": 0.088, "Ag 4d": 0.043}}, "structure": {"cell": {"a": 9.474, "b": 2.813, "c": 7.353, "beta": 92.39}, "sites": [["Cu", "4i", 0.1449, 0, 0.4605], ["Cu", "4i", 0.4609, 0, 0.3078], ["Ag", "2a", 0, 0, 0], ["Ag", "4i", 0.2651, 0, 0.824]], "relaxed_in": "r²SCAN", "starting_structure": "a calculated one from the Open Quantum Materials Database"}, "ground_state": {"method": "r²SCAN", "program": "our DFT code", "energy_above_hull_meV_per_atom": 80, "magnetic_order": "none"}, "notes_on_the_results": {"notes": ["Within 1.5 eV of the Fermi level the density of states, per eV and atom and averaged over about 0.1 eV, is highest (0.48) at the lower end of that range. Within 1.5 eV of the Fermi level it is lowest (0.24) at the upper end of that range.", "The rest of the states lies in shells that aren't named, such as most elements' outer s, or in no orbital, as between the atoms. At the Fermi level it is so large that the named shells are a poor description. Most metals' empty p shells aren't projected on, so their neighbours' counts and shares take in part of that weight."]}, "run_times": {"this_property": ["Our DFT code, r²SCAN single point with density of states (7 atoms, 845 k-points, 5,184-point k-mesh for the density of states): 72 s on 16 vCPUs (Intel Xeon)."]}}